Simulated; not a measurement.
{"formula": "TlCdHfF7", "space_group": "Cmcm", "property": "relaxed structure and formation energy", "method": {"name": "r²SCAN", "program": "our DFT code", "known_error": "On oxides and halides in our tests, it missed measured formation enthalpies by 0.07 eV per atom and volumes by 1% on average. Its competing phases and elements may have used any of our builds. Put on one zero, their energies agreed within 0.13 meV per atom in nine of ten, but about one magnetic run in fifty ended in another state."}, "notes": ["A learned potential took the relaxation's first steps, and DFT finished it. No distortion of lower symmetry was looked for, except any that an order of spins or orbitals brings, so the crystal may be unstable against one.", "The values with spin–orbit coupling rest on a further run, with no atom moved. All the others leave it out. In our tests on six compounds, our DFT code and VASP differed by 0.01 eV per atom on average in the coupling's effect on the formation energy.", "The hull is built from a list of measured and predicted phases of these elements, in the same method. Most of those were relaxed by a learned potential and then loosely by DFT, which in a few left the potential's cell as it was.", "In our tests the cohesive energies of 22 transition metals missed by 0.4 eV per atom on average, and a compound carries its elements' errors in proportion.", "Without spin–orbit coupling, which lowers free atoms of Tl, Pb, Bi and Po, the cohesive energy is too high.", "A label such as F1 counts that element's sites, in the structure's order.", "The formation energy is relative to hcp Tl, hcp Cd, hcp Hf and F₂ molecules.", "Our list of phases has no other structure of this formula, so none was compared.", "The relaxed crystal is itself among the listed phases, one from the Materials Project.", "The gap of a halide in r²SCAN is typically 25 to 35% too narrow, by our tests.", "With spin–orbit coupling a gap in r²SCAN is usually too narrow, so it needn't be nearer the real one than the gap without."], "structure": {"cell": {"a": 6.815, "b": 11.052, "c": 8.491}, "sites": [["Tl", "4a", 0, 0, 0], ["Cd", "4c", 0, 0.3082, 0.25], ["Hf", "4c", 0, 0.6932, 0.25], ["F", "4c", 0, 0.5101, 0.25], ["F", "8f", 0, 0.2967, 0.5141], ["F", "8g", 0.1767, 0.8489, 0.25], ["F", "8g", 0.2055, 0.1415, 0.25]], "relaxed_in": "r²SCAN", "before_relaxation": {"source": "a calculated one from the Materials Project", "space_group": "Cmcm", "cell": {"a": 6.81, "b": 11.031, "c": 8.471}, "sites": [["Tl", "4a", 0, 0, 0], ["Cd", "4c", 0, 0.3083, 0.25], ["Hf", "4c", 0, 0.6931, 0.25], ["F", "4c", 0, 0.5107, 0.25], ["F", "8f", 0, 0.2971, 0.5151], ["F", "8g", 0.1757, 0.8484, 0.25], ["F", "8g", 0.2068, 0.1413, 0.25]]}}, "values": {"formation_energy_eV_per_atom": -3.211, "energy_above_hull_meV_per_atom": 0, "cohesive_energy_eV_per_atom": 4.78, "band_gap_eV": 5.59, "gap_is_direct": true, "least_direct_gap_eV": 5.59, "density_g_per_cm3": 6.53, "volume_Å3_per_atom": 15.99, "magnetic_order": "none", "formation_energy_with_spin_orbit_eV_per_atom": -3.187, "band_gap_with_spin_orbit_eV": 5.38, "least_direct_gap_with_spin_orbit_eV": 5.38, "dimensions_of_bonding": 3, "is_polar": false, "nearest_neighbours_Å": {"Hf–F": 2.01, "Cd–F": 2.23, "Tl–F": 2.96}, "neighbours": {"Tl": "10 F (4 at 2.96, 4 at 2.99 and 2 at 3.28 Å)", "Cd": "7 F (1 at 2.23, 4 at 2.25 and 2 at 2.31 Å) [CdF₇ pentagonal bipyramid]", "Hf": "7 F at 2.01 to 2.10 Å [HfF₇ pentagonal bipyramid]", "F1": "1 Hf at 2.02 Å and 1 Cd at 2.23 Å (Hf–F–Cd 180°)", "F2": "1 Hf at 2.01 Å, 1 Cd at 2.25 Å (Hf–F–Cd 174°) and 1 Tl at 3.28 Å", "F3 and F4": "1 Hf at 2.09 to 2.10 Å, 1 Cd at 2.25 to 2.31 Å (Hf–F–Cd 111 to 113°) and 2 Tl at 2.96 to 2.99 Å"}, "shortest_distances_of_other_pairs_Å": {"Cd–Hf": 3.64}, "lowest_mixture_of_other_formulas": [{"formula": "TlHfF5", "space_group": "P2_1/c", "share_of_atoms": 0.7, "formation_energy_eV_per_atom": -3.516, "structure_is_from": "the Materials Project"}, {"formula": "CdF2", "space_group": "Fm-3m", "share_of_atoms": 0.3, "formation_energy_eV_per_atom": -2.495, "structure_is_from": "the Materials Project"}], "energy_above_that_mixture_meV_per_atom": -1}, "notes_on_the_results": {"notes": ["Through its 10 F, Tl shares faces with 2 Tl, 2 Cd and 2 Hf, and corners with 4 Cd and 4 Hf. Through its 7 F, Cd shares faces with 2 Tl, edges with 2 Hf, and corners with 4 Tl and 3 Hf. Through its 7 F, Hf shares faces with 2 Tl, edges with 2 Cd, and corners with 4 Tl and 3 Cd.", "No moments survive from a start with parallel spins.", "The band gap is direct, at the zone-boundary point k = (0, 1, 0). Here k is in the reciprocal axes of the conventional cell."]}, "run_times": {"relaxation_and_ground_state": ["Our DFT code, r²SCAN single point, 2 runs (20 atoms): 17 s (3×3×3 k-mesh) and 20 s (36 k-points, spin-polarised) on 4 vCPUs (Intel Xeon).", "Our DFT code, r²SCAN relaxation (20 atoms, 36 k-points, 6 steps): 21 s on 4 vCPUs (Intel Xeon Platinum 8488C).", "Our DFT code, r²SCAN relaxation (20 atoms, 144 k-points, 2 steps): 3 s on one H100 GPU.", "Our DFT code, r²SCAN single point with band energies, 2 runs (20 atoms, 36 k-points): 17 s (bands at 4 k-points) and 24 s (bands at 47 k-points) on 4 vCPUs (Intel Xeon).", "Our DFT code, r²SCAN+SOC single point with band energies (20 atoms, 3×3×3 k-mesh, bands at 10 k-points): 3 s on one H100 GPU.", "Our DFT code, r²SCAN+SOC single point with band energies (20 atoms, 3×3×3 k-mesh, with a search for the band edges over many further k-points): 12 s on 16 vCPUs (AMD EPYC).", "Together these used 9.8 vCPU-minutes and 6 s of an H100."]}}